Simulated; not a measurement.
{"formula": "RbH2PO4·H2O", "space_group": "P2_1/c", "property": "elastic stiffness", "method": {"name": "r²SCAN, from the stresses under strains of about 1% with the atoms relaxed, at 0 K", "program": "dft", "known_error": "In our tests of r²SCAN on semiconductors and insulators without moments, the bulk modulus was typically 6% from the measured one (167 crystals), and the shear modulus 4%, mostly too high (57)."}, "notes": ["The constants are the independent ones, in Voigt's notation, with x along a and y in the plane of a and b.", "The first three moduli are a polycrystal's, as Hill's means of Reuss's and Voigt's bounds, and they give the sound speeds and the Debye temperature. The hydrostatic bulk modulus is a single crystal's, in the limit of zero pressure. The minimum conductivity is Cahill's estimate of what vibrations alone would carry in the same solid fully disordered, at high temperature, and isn't the crystal's.", "An elastically stable crystal can still have unstable vibrations.", "The remaining notes are on the crystal's structure and ground state.", "The gap in r²SCAN is typically 20 to 30% too narrow, by our tests."], "structure": {"cell": {"a": 7.151, "b": 7.762, "c": 9.453, "beta": 104.15}, "sites": [["Rb", "4e", 0.1779, 0.2232, 0.0396], ["H", "4e", 0.0642, 0.5162, 0.2148], ["H", "4e", 0.1214, 0.5862, 0.7765], ["H", "4e", 0.3606, 0.6798, 0.4452], ["H", "4e", 0.4261, 0.5061, 0.8305], ["P", "4e", 0.3667, 0.7091, 0.1536], ["O", "4e", 0.0062, 0.5329, 0.7175], ["O", "4e", 0.2035, 0.5855, 0.1018], ["O", "4e", 0.3585, 0.6352, 0.5441], ["O", "4e", 0.3786, 0.7083, 0.8018], ["O", "4e", 0.432, 0.1219, 0.3449]], "relaxed_in": "r²SCAN", "starting_structure": "a calculated one from the Materials Project"}, "values": {"bulk_modulus_GPa": 20.7, "shear_modulus_GPa": 12.8, "young_modulus_GPa": 31.8, "poisson_ratio": 0.24, "elastically_stable": true, "elastic_constants_GPa": {"C11": 28.6, "C12": 14.3, "C13": 14.3, "C22": 49.4, "C23": 4.3, "C33": 45.0, "C44": 10.4, "C55": 13.7, "C66": 15.4, "C15": 1.7, "C25": 0.7, "C35": -8.0, "C46": 0.7}, "density_g_per_cm3": 2.62, "hydrostatic_bulk_modulus_GPa": 20.4, "bulk_modulus_bounds_GPa": [20.4, 21.0], "shear_modulus_bounds_GPa": [11.7, 13.9], "universal_anisotropy_index": 0.98, "bulk_over_shear_modulus": 1.62, "young_moduli_along_x_y_z_GPa": [19.4, 42.0, 31.9], "linear_compressibilities_along_x_y_z_per_TPa": [20.4, 12.9, 15.6], "longitudinal_sound_speed_km_per_s": 3.8, "transverse_sound_speed_km_per_s": 2.21, "mean_sound_speed_km_per_s": 2.45, "debye_temperature_K": 323, "minimum_lattice_thermal_conductivity_W_per_m_K": 0.89}, "ground_state": {"method": "r²SCAN", "program": "dft", "energy_above_hull_meV_per_atom": 5, "magnetic_order": "none"}, "run_times": {"this_property": ["r²SCAN relaxation in a fixed cell for the elastic constants, 9 runs (44 atoms, 40 k-points): from 15 s (2 steps) to 50 s (9 steps) on 16 vCPUs (AMD EPYC), summing to 5.0 min."]}}